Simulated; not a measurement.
{"formula": "Ba7Fe6S14", "space_group": "C2/c", "property": "relaxed structure and formation energy", "method": {"name": "r²SCAN+rVV10", "program": "dft", "known_error": "On compounds with a large volume per atom in our tests, it missed measured formation enthalpies by 0.06 eV per atom and volumes by 1.7% on average. Its competing phases and elements may have used one too. Put on one zero, their energies agreed within 0.13 meV per atom in nine of ten, but about one magnetic run in fifty ended in another state."}, "notes": ["A learned potential took the relaxation's first steps, and DFT finished it. No distortion of lower symmetry was looked for, except any that an order of spins or orbitals brings, so the crystal may be unstable against one.", "The hull is built from a list of measured and predicted phases of these elements, in the same method. Most of those were relaxed by a learned potential and then loosely by DFT, which in a few left the potential's cell as it was.", "In our tests the cohesive energies of 22 transition metals missed by 0.4 eV per atom on average, and a compound carries its elements' errors in proportion.", "A label such as Ba1 counts that element's sites, in the structure's order.", "The formation energy is relative to bcc Ba, ferromagnetic bcc Fe and orthorhombic S₈.", "Our list of phases has no other structure of this formula, so none was compared.", "Its gap is called direct or indirect in the zone of the magnetic cell, which is twice as large as the crystal's primitive cell and folds its bands.", "Without a U, the gap in r²SCAN+rVV10 of a compound with moments on an open d shell can be several times too narrow.", "r²SCAN+rVV10 can choose the wrong magnetic order, or give one to a crystal that really has none."], "structure": {"cell": {"a": 25.46, "b": 8.203, "c": 14.877, "beta": 118.49}, "sites": [["Ba", "4e", 0, 0.1757, 0.25], ["Ba", "8f", 0.0093, 0.2872, 0.5755], ["Ba", "8f", 0.1735, 0.0392, 0.233], ["Ba", "8f", 0.1823, 0.4706, 0.8735], ["Fe", "8f", 0.1361, 0.2346, 0.515], ["Fe", "8f", 0.1372, 0.0741, 0.9511], ["Fe", "8f", 0.14, 0.4521, 0.0877], ["S", "8f", 0.0702, 0.0299, 0.4998], ["S", "8f", 0.0758, 0.4455, 0.4247], ["S", "8f", 0.0853, 0.1583, 0.7892], ["S", "8f", 0.0874, 0.3577, 0.1649], ["S", "8f", 0.1933, 0.1394, 0.4468], ["S", "8f", 0.1942, 0.3233, 0.6796], ["S", "8f", 0.1987, 0.2611, 0.0678]], "relaxed_in": "r²SCAN+rVV10", "before_relaxation": {"source": "a measured one from the Crystallography Open Database", "space_group": "C2/c", "cell": {"a": 25.49, "b": 8.244, "c": 14.949, "beta": 118.85}, "sites": [["Ba", "4e", 0, 0.1753, 0.25], ["Ba", "8f", 0.0097, 0.2877, 0.5753], ["Ba", "8f", 0.174, 0.0395, 0.2344], ["Ba", "8f", 0.1815, 0.4688, 0.8733], ["Fe", "8f", 0.1357, 0.2347, 0.5148], ["Fe", "8f", 0.1373, 0.0768, 0.9509], ["Fe", "8f", 0.1399, 0.4473, 0.089], ["S", "8f", 0.0704, 0.0291, 0.4998], ["S", "8f", 0.0758, 0.4453, 0.4254], ["S", "8f", 0.085, 0.1589, 0.7879], ["S", "8f", 0.0868, 0.3551, 0.1657], ["S", "8f", 0.1926, 0.14, 0.4476], ["S", "8f", 0.1936, 0.323, 0.6792], ["S", "8f", 0.201, 0.2608, 0.0699]]}}, "values": {"formation_energy_eV_per_atom": -1.61, "energy_above_hull_meV_per_atom": 0, "cohesive_energy_eV_per_atom": 4.88, "band_gap_eV": 1.13, "gap_is_direct": false, "least_direct_gap_eV": 1.15, "density_g_per_cm3": 4.25, "volume_Å3_per_atom": 25.28, "magnetic_order": "antiferromagnetic", "kind_of_order_is_decided_in_this_method": true, "net_moment_μB_per_formula_unit": 0.0, "dimensions_of_bonding": 3, "is_polar": false, "nearest_neighbours_Å": {"Fe–S": 2.23, "Ba–S": 3.02}, "neighbours": {"Ba1": "8 S at 3.25 to 3.48 Å", "Ba2": "7 S at 3.02 to 3.63 Å [1 more S at 3.95 Å]", "Ba3": "8 S (7 at 3.08 to 3.36 and 1 at 3.92 Å) and 4 Fe (1 at 3.68, 1 at 3.85 and 2 at 3.89 Å)", "Ba4": "8 S at 3.21 to 3.36 Å", "Fe1": "4 S at 2.27 to 2.31 Å and 2 Fe at 2.71 and 2.77 Å [FeS₄ tetrahedron, angles 104 to 114°]", "Fe2": "4 S at 2.23 to 2.31 Å and 1 Fe at 2.71 Å [FeS₄ tetrahedron, angles 105 to 117°]", "Fe3": "4 S (2 at 2.28, 1 at 2.32 and 1 at 2.34 Å) and 1 Fe at 2.77 Å [FeS₄ tetrahedron, angles 105 to 114°]", "S1 and S2": "2 Fe at 2.28 to 2.34 Å (72 to 74° apart) and 4 Ba at 3.08 to 3.63 Å", "S3": "1 Fe at 2.23 Å and 4 Ba at 3.02 to 3.37 Å", "S4": "1 Fe at 2.28 Å and 5 Ba at 3.21 to 3.42 Å", "S5 and S6": "2 Fe at 2.27 to 2.32 Å (73 to 74° apart) and 3 Ba at 3.08 to 3.35 Å", "S7": "2 Fe at 2.28 and 2.29 Å (108° apart) and 4 Ba (3 at 3.21 to 3.36 and 1 at 3.92 Å)"}, "shortest_distances_of_other_pairs_Å": {"Ba–Fe": 3.66}, "lowest_mixture_of_other_formulas": [{"formula": "Ba6Fe8S15", "space_group": "I4/m", "share_of_atoms": 0.716, "formation_energy_eV_per_atom": -1.397, "structure_is_from": "the Materials Project"}, {"formula": "BaS", "space_group": "Fm-3m", "share_of_atoms": 0.161, "formation_energy_eV_per_atom": -2.448, "structure_is_from": "the Materials Project"}, {"formula": "Ba5Fe4S11", "space_group": "Pmn2_1", "share_of_atoms": 0.123, "formation_energy_eV_per_atom": -1.563, "structure_is_from": "the Materials Project"}], "energy_above_that_mixture_meV_per_atom": -24}, "measured": ["Measured at an unlisted temperature: a = 25.490 Å, b = 8.244 Å, c = 14.949 Å and β = 118.85° (Steinfink et al., Inorganic Chemistry 10, 340, 1971; COD 4344298). The relaxed volume is 0.8% smaller. In the measured cell, the relaxed fractional coordinates put every atom within 0.06 Å of its measured place.", "Measured: volume 25.48 Å³/atom (diffraction)."], "notes_on_the_results": {"notes": ["Through its 7 to 8 S, each Ba shares faces with 1 to 2 Ba, edges with 6 to 8 Ba and 3 to 5 Fe, and corners with 3 to 5 Ba and 4 to 5 Fe. Through its 4 S, Fe1 shares edges with 4 Ba and 2 Fe, and corners with 6 Ba. Through its 4 S, Fe2 shares edges with 5 Ba and 1 Fe, and corners with 5 Ba and 1 Fe (Fe–S–Fe 108°). Through its 4 S, Fe3 shares edges with 6 Ba and 1 Fe, and corners with 4 Ba and 1 Fe (Fe–S–Fe 108°).", "The relaxed crystal is itself among the listed phases, one from the Materials Project, and the Materials Project or the COD lists a sample in its space group."]}, "run_times": {"relaxation_and_ground_state": ["The learned potential PET-OMat, first guess at the structure, which DFT may not use (54 atoms): 15 s on 4 vCPUs (AMD EPYC).", "r²SCAN+rVV10 single point, 67 runs: from 16 s (54 atoms, 12 k-points, light settings) to 2.1 min (108 atoms, 18 k-points, spin-polarised) on 16 vCPUs (AMD EPYC), summing to 77 min.", "r²SCAN+rVV10 relaxation, 2 runs (spin-polarised): 2.0 min (54 atoms, 24 k-points, 6 steps) and 2.5 min (108 atoms, 8 k-points, 5 steps) on 16 vCPUs (AMD EPYC).", "r²SCAN+rVV10 single point with band energies, 2 runs (108 atoms, 18 k-points, spin-polarised): 9.9 min (bands at 59 k-points) and 14 min (bands at 72 k-points) on 16 vCPUs (AMD EPYC).", "Together these used 28 vCPU-hours."]}}